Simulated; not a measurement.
{"formula": "ZrO2", "space_group": "Pca2_1", "property": "vacancy", "of": {"defect": "O vacancy", "site": ["O", "4a", 0.2294, 0.9636, 0.7512], "charge": 0}, "method": {"name": "r²SCAN supercell, relaxed in a fixed cell", "program": "dft", "known_error": "In 25 pure metals the vacancy's energy was 0.3 eV from the measured one on average and up to 1.1 eV off, and O's in twelve oxides 0.8 eV and up to 1.9; no alloy or metallic compound was checked, and of magnetic compounds only two oxides, whose O vacancies were 0.3 and 0.9 eV too high."}, "notes": ["It is in a supercell of 96 atoms that repeats every 10.6 Å.", "In the compound the chemical potential of O is at most its element's, and wherever it is lower, the vacancy costs less by as much.", "Only the neutral defect was calculated, though in a crystal with a gap a charged one may cost less.", "An element's sites are numbered in the order in which the structure lists them.", "The remaining notes are on the crystal's structure and ground state.", "The gap in r²SCAN is typically 20 to 30% too narrow, by our tests."], "values": {"formation_energy_with_its_atom_put_in_its_element_eV": 6.28, "the_same_with_no_atom_moved_eV": 6.43, "element_as": "O₂ molecules", "change_of_net_moment_muB": 0.0}, "structure": {"cell": {"a": 5.287, "b": 5.073, "c": 5.098}, "sites": [["Zr", "4a", 0.0306, 0.2335, 0], ["O", "4a", 0.1341, 0.4322, 0.3584], ["O", "4a", 0.2294, 0.9636, 0.7512]], "relaxed_in": "r²SCAN", "starting_structure": "a calculated one from the Materials Project"}, "ground_state": {"method": "r²SCAN", "program": "dft", "energy_above_hull_meV_per_atom": 17, "magnetic_order": "none"}, "notes_on_the_results": {"notes": ["Of the sites that DFT relaxed, the cheapest is O2.", "Relaxing moves the nearest atoms: 4 Zr by under 0.01 Å on average; 1 O by 0.03 Å inwards.", "The crystal's gap in r²SCAN is 4.40 eV, and the vacancy leaves 2.0 electrons in it, about 2.6 eV above the valence band. Its empty levels lie down to about 0.1 eV under the conduction band.", "A learned potential (PET-OMat) gave DFT its first guesses, and found no other low minimum by pushing the atoms around this vacancy. Also relaxed: O1, 0.27 eV higher (its largest move is O's 0.09 Å and its highest filled level lies about 2.9 eV above the valence band).", "The remaining notes are on the crystal's structure and ground state.", "The crystal lies 17 meV per atom above another structure of this formula, a measured one (COD 2300296) in space group P2_1/c."]}, "run_times": {"this_property": ["The learned potential PET-OMat, relaxations of a supercell with a vacancy (95 atoms, 2 defect positions): 77 s on 16 vCPUs (AMD EPYC).", "r²SCAN relaxation in a fixed cell, 3 runs (9 k-points): from 3.1 min (95 atoms, 7 steps) to 7.8 min (95 atoms, 8 steps) on 16 vCPUs (AMD EPYC), summing to 15 min.", "r²SCAN single point, 7 runs (95 atoms): from 21 s (9 k-points) to 6.3 min (9 k-points, spin-polarised) on 16 vCPUs (AMD EPYC), summing to 17 min.", "r²SCAN single point, 2 runs (12 atoms): 5 s (72 k-points) and 10 s (216 k-points) on 4 vCPUs (AMD EPYC).", "Together these used 9.0 vCPU-hours.", "Its runs, timed or not, include those on the perfect crystal, but not any shared ones behind its element's energy."]}}